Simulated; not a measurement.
{"formula": "HfAu3", "space_group": "Pmmn", "property": "Raman spectrum", "method": {"name": "harmonic modes at Γ, from force constants by perturbation theory in r²SCAN", "program": "The DFT code, with our own scripts for the modes and their symmetries", "known_error": "In our tests on 8 metals, half of 23 measured Raman lines were met within 2.1%, but three were 13 to 15% off."}, "notes": ["The lines' areas aren't calculated.", "The k-points can move a metal's low modes far: in our tests a denser mesh raised one by half in one metal, and made a large imaginary one real in another.", "The values leave out spin–orbit coupling."], "caution": "Some of these results are doubtful; see the notes after them.", "values": {"lines_allowed_by_symmetry": 12, "strongest_line_cm-1": null, "strongest_line_percent_of_area": null, "strongest_line_efficiency_1e-9_per_cm_per_sr": null, "total_efficiency_1e-9_per_cm_per_sr": null, "lines": [{"frequency_cm-1": 51, "symmetry": "B3g", "kinetic_energy_and_motion": "Au 75%, Hf 25%"}, {"frequency_cm-1": 69, "symmetry": "Ag", "kinetic_energy_and_motion": "Au 87%"}, {"frequency_cm-1": 73, "symmetry": "B2g", "kinetic_energy_and_motion": "Au 73%, Hf 27%"}, {"frequency_cm-1": 82, "symmetry": "B3g", "kinetic_energy_and_motion": "Au 85%"}, {"frequency_cm-1": 90, "symmetry": "Ag", "kinetic_energy_and_motion": "Au 79%, Hf 21%"}, {"frequency_cm-1": 96, "symmetry": "B2g", "kinetic_energy_and_motion": "Au 60%, Hf 40%"}, {"frequency_cm-1": 101, "symmetry": "B3g", "kinetic_energy_and_motion": "Au 61%, Hf 39%"}, {"frequency_cm-1": 111, "symmetry": "Ag", "kinetic_energy_and_motion": "Au 58%, Hf 42%"}, {"frequency_cm-1": 117, "symmetry": "B1g", "kinetic_energy_and_motion": "Au 100%"}, {"frequency_cm-1": 120, "symmetry": "B3g", "kinetic_energy_and_motion": "Au 79%, Hf 21%"}, {"frequency_cm-1": 147, "symmetry": "B2g", "kinetic_energy_and_motion": "Au 66%, Hf 34%"}, {"frequency_cm-1": 156, "symmetry": "Ag", "kinetic_energy_and_motion": "Au 77%, Hf 23%"}], "optical_modes_by_where_symmetry_allows_them": {"Raman": "4Ag + B1g + 3B2g + 4B3g", "infrared": "3B1u + 3B2u + 2B3u", "neither Raman nor infrared": "Au"}}, "structure": {"origin_choice": 2, "cell": {"a": 4.825, "b": 6.06, "c": 4.915}, "sites": [["Hf", "2a", 0.25, 0.25, 0.1605], ["Au", "2b", 0.25, 0.75, 0.1558], ["Au", "4e", 0.25, 0.5021, 0.6633]], "relaxed_in": "r²SCAN", "starting_structure": "a calculated one from the Materials Project"}, "ground_state": {"method": "r²SCAN", "program": "dft", "energy_above_hull_meV_per_atom": 0, "magnetic_order": "none"}, "notes_on_the_results": {"notes": ["In r²SCAN the crystal has no gap, so any laser would be in resonance.", "A separate calculation of its harmonic spectrum, by frozen waves, found no imaginary mode at its own wavevectors."]}, "run_times": {"this_property": ["r²SCAN DFPT Γ-point phonons with their ground state (8 atoms, 588 k-points): 10 min on 16 vCPUs (AMD EPYC)."]}}